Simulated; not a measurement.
{"formula": "KHF2", "space_group": "I4/mcm", "property": "point defect", "of": {"defect": "Ca on K's site"}, "method": {"name": "HSE06 supercell at one k-point, with the atoms held where r²SCAN left them after a search in PBEsol, and corrected for its size", "program": "VASP 6.6.1, with our DFT code for the band gap and the permittivities, and pydefect 0.10.1 for the correction"}, "notes": ["Charges from +1 to −1 were calculated, in a supercell of 64 atoms whose images lie 10.4 Å apart. There, at one mean-value k-point, away from Γ, VASP relaxed eleven defect structures with PBEsol, and then, with r²SCAN, the best at each charge that the defect held. A relaxation stops, often at its first step in the second functional, once it is predicted to gain under 4 meV more in the first or 8 meV in the second, and that gain is counted. One that runs out of steps may have up to 50 meV left. The size correction (after Kumagai and Oba) uses a static permittivity of 4.5 to 6.9 by axis.", "Only the nearest neighbours are listed, so longer bonds may be left out.", "The remaining notes are on the crystal's structure and ground state.", "The gap of a halide in r²SCAN is typically 25 to 35% too narrow, by our tests."], "caution": "Some of these results are doubtful; see the notes after them.", "structure": {"cell": {"a": 5.615, "c": 6.731}, "sites": [["K", "4a", 0, 0, 0.25], ["H", "4d", 0, 0.5, 0], ["F", "8h", 0.1434, 0.6434, 0]], "relaxed_in": "r²SCAN", "starting_structure": "a measured one from the Crystallography Open Database"}, "values": {"host_band_gap_eV": 9.4, "stable_charges": [1, 0], "further_charges_may_be_stable": true, "transition_levels": [{"charges": "+1/0", "above_valence_band_eV": null, "below_conduction_band_eV": null}]}, "ground_state": {"method": "r²SCAN", "program": "our DFT code", "energy_above_hull_meV_per_atom": 0, "magnetic_order": "none"}, "notes_on_the_results": {"notes": ["VASP then ran HSE06 on two of the defect's structures and on the perfect cell, with the atoms held. Those are the states that were stable in r²SCAN or might become so, and the hybrid hasn't tested any other charge. The valence-band top is the perfect cell's highest level, moved by r²SCAN's step from its k-point to the true top, and the gap of 9.4 eV is HSE06's by our DFT code.", "As the Fermi level rises through the gap, the defect's charge goes from +1 to 0. (+1/0) isn't settled: at a charge of 0, the study in r²SCAN, with self-interaction taken out, traps its electron, and the hybrid binds it less than that study does, and by under 0.6 eV if at all, on a structure from that study. It isn't known whether the defect can turn negative.", "Counting from the valence-band top, the study from r²SCAN's energies, in the same gap, has (+1/0) at 8.62 eV. That study's energy at a charge of 0 isn't plain r²SCAN's, whose self-interaction tends to spread a carrier. The trapped electron's energy is taken from its orbital, as calculated in the same structure without that carrier.", "At a charge of +1, it has 8 F at 2.39 to 2.42 Å and 8 H at 3.11 to 3.14 Å, where K had 8 F at 2.74 Å and 8 H at 3.27 Å.", "With self-interaction taken out, the study in r²SCAN traps an electron 0.78 eV from the conduction-band bottom, at a charge of 0. Methods can differ by half an eV or more on such a carrier, even on one structure.", "At a charge of −1 the extra electrons spread widely from each of the search's usual starting structures that settled in PBEsol, whose conduction band lies too low. So four distorted starting structures were relaxed again at a k-point where that band lies 0.76 eV higher. The lowest structure that kept those electrons localised was relaxed in r²SCAN at the usual k-point, and kept them there too.", "These further numbers aren't settled. A state at a charge of 0 isn't counted, since a carrier is bound less than in r²SCAN with its self-interaction taken out. If it is counted, then by HSE06's own states, at +1 and 0, (+1/0) lies 0.64 eV inside the conduction band.", "No starting structure put a second electron into the first one's distortion, so a state with two may lie lower than any here, which would deepen its level or add one.", "HSE06 often makes so wide a gap too narrow, by a few tenths of an eV or, in the widest, by over 2 eV, so levels may lie further from one edge or both than is given, and one just inside the true gap may be missed."], "on_the_method": {"known_error": "Twenty donors' levels were 0.13 eV from measured ones on average, but the eight deeper than 0.1 eV were 0.3 off and the worst 1.2."}}, "run_times": {"this_property": ["Our DFT code, r²SCAN single point (8 atoms, 5×5×5 k-mesh): 5 s on 4 vCPUs (AMD EPYC).", "Our DFT code, HSE06 single point with band energies, 2 runs (8 atoms, 75 k-points): 11 s (bands at 1 k-point) and 13 s (bands at 2 k-points) on 16 vCPUs (AMD EPYC).", "Our DFT code, r²SCAN single point with band energies (8 atoms, 6×6×6 k-mesh, bands at 4 k-points): 6 s on 4 vCPUs (AMD EPYC).", "Our DFT code, r²SCAN DFPT Γ-point phonons, permittivity and Born charges with their ground state (8 atoms, 5×5×5 k-mesh, further k-points of its own for the field's response): 14 s on 16 vCPUs (AMD EPYC).", "pydefect, finite-size charge corrections, 15 runs: 2 to 4 s each on 4 vCPUs (AMD EPYC), summing to 37 s.", "Its runs, timed or not, include those on the perfect crystal, and the semilocal search for the defect's structures."]}}